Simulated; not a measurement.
{"formula": "SrRhPdSb2", "space_group": "P4/nmm", "property": "Bader charges", "method": {"name": "r²SCAN, with Bader's analysis of the density", "program": "our DFT code", "known_error": "In our tests on over 100 crystals, our DFT code's and VASP's mean charges of an element differed by 0.01 e in the median, and by about 0.3 e at most, in perchlorates, where our DFT code's match a calculation with all the electrons."}, "notes": ["A Bader charge is not an oxidation state: in a salt it's usually smaller, and in an alloy it also counts how the atoms share the space.", "Our own script averages the atoms' charges, and gives any maximum of the density on a bond between two like atoms of a non-metal or metalloid to those atoms.", "Electrons between the atoms, as in an electride, count as an atom's unless the density has a maximum there.", "The values leave out spin–orbit coupling.", "The remaining notes are on the crystal's structure and ground state.", "The magnetic orders were compared without spin–orbit coupling, which is strong on Rh, and can change which is lowest."], "caution": "The crystal's structure or ground state is in some doubt; see the notes after the results.", "structure": {"origin_choice": 2, "cell": {"a": 4.578, "c": 10.896}, "sites": [["Sr", "2c", 0.25, 0.25, 0.2442], ["Rh", "2a", 0.75, 0.25, 0], ["Pd", "2c", 0.25, 0.25, 0.6356], ["Sb", "2b", 0.75, 0.25, 0.5], ["Sb", "2c", 0.25, 0.25, 0.8784]], "relaxed_in": "r²SCAN", "starting_structure": "a calculated one from the Open Quantum Materials Database"}, "values": {"mean_charges_e": {"Sr": 1.44, "Rh": -0.63, "Pd": -0.76, "Sb": -0.03}, "mean_basin_volumes_Å3": {"Sr": 19.2, "Rh": 21.9, "Pd": 22.8, "Sb": 25.1}}, "ground_state": {"method": "r²SCAN", "program": "our DFT code", "energy_above_hull_meV_per_atom": 32, "magnetic_order": "antiferromagnetic", "kind_of_order_is_decided_in_this_method": false}, "notes_on_the_results": {"notes": ["The remaining notes are on the crystal's structure and ground state.", "The crystal lies 32 meV per atom above another structure of this formula, one from OQMD in space group P4/nmm too but with its atoms arranged differently.", "The magnetic order is undecided, since the lowest states are too close to rank with confidence. Only some starts reach its moments, and DFT often gives such a metal moments that the real one lacks, so this one's may not be real."]}, "run_times": {"this_property": ["Our DFT code, r²SCAN single point with Bader charges (20 atoms, 256 k-points, spin-polarised): 95 s on 16 vCPUs (AMD EPYC)."]}}